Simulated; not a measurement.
{"formula": "Hf3Rh2C2", "space_group": "I4/mmm", "property": "electric field gradients and quadrupole couplings", "method": {"name": "r²SCAN", "program": "dft", "known_error": "In our tests on 74 crystals, 83 quadrupole couplings of various elements lay typically 10% from the measured ones, and within 25% four times in five, though small ones can be far off."}, "notes": ["The gradients are for atoms at rest. Vzz is the tensor's principal value of largest size. A coupling is the size of eQVzz/h, for the isotope's tabulated quadrupole moment Q (Stone, IAEA, INDC(NDS)-0833, 2021). A site's number counts its element's sites in the structure's order.", "Spin–orbit coupling is left out, which can move the gradients at and beside Hf. In our tests it moved some heavy elements' by next to nothing, and Bi's in Bi₂Se₃ by over half."], "caution": "Some of these results are doubtful; see the notes after them.", "structure": {"cell": {"a": 3.255, "c": 18.705}, "sites": [["Hf", "2a", 0, 0, 0], ["Hf", "4e", 0, 0, 0.1897], ["Rh", "4e", 0, 0, 0.4208], ["C", "4e", 0, 0, 0.3085]], "relaxed_in": "r²SCAN", "starting_structure": "a calculated one, made by putting other elements into a structure from the Materials Project or the Crystallography Open Database and relaxing it with the learned potential PET-OMat"}, "values": {"sites": {"Hf1": {"Vzz_1e21_V_per_m2": 17.2, "asymmetry": 0.0, "Vzz_axis": "along c", "isotope": "177Hf", "quadrupole_coupling_size_MHz": 1406, "highest_NQR_line_MHz": 301}, "Hf2": {"Vzz_1e21_V_per_m2": 23.2, "asymmetry": 0.0, "Vzz_axis": "along c (towards a neighbouring C)", "isotope": "177Hf", "quadrupole_coupling_size_MHz": 1893, "highest_NQR_line_MHz": 406}, "Rh": {"Vzz_1e21_V_per_m2": -9.96, "asymmetry": 0.0}, "C": {"Vzz_1e21_V_per_m2": 0.98, "asymmetry": 0.0}}}, "ground_state": {"method": "r²SCAN", "program": "dft", "energy_above_hull_meV_per_atom": 34, "magnetic_order": "none"}, "notes_on_the_results": {"notes": ["At Rh and C, a coarser mesh of k-points may change the gradient by up to a quarter, or by 0.04 × 10²¹ V/m² where it is small."]}, "run_times": {"this_property": ["r²SCAN single point with electric field gradients (7 atoms, 3,888 k-points): 14 s on 16 vCPUs (AMD EPYC).", "r²SCAN single point with electric field gradients (7 atoms, 2,048 k-points): 40 s on 4 vCPUs (AMD EPYC).", "Together these used 6.4 vCPU-minutes."]}}